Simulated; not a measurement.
{"formula": "CaIr2Zn2B", "space_group": "P4/mmm", "property": "optical response and colour of a metal", "method": {"name": "r²SCAN", "program": "dft", "known_error": "In our tests on 21 metals, its reflectance near 633 nm missed the measured one by 4 percentage points in the median, but by 19 to 28 in copper, TiN and AuAl₂, and in an earlier test by 38 in VN."}, "notes": ["The spectrum is that of independent particles, without local fields or spin–orbit coupling. The free electrons' damping isn't calculated, but taken as 0.1 eV. The transitions between bands are smeared by 0.1 eV, and their lifetimes, which would smooth peaks and dips, are left out.", "A reflectance is a flat surface's at normal incidence, and the colour is that of its mirror reflection in daylight. They and ε are means over polarisations. The film is free-standing and has that mean ε, and the sunlight is AM1.5G. The sphere is far smaller than the wavelength, and a value for a range is a mean over photon energy. The dip is the lowest clear local minimum from 390 to 750 nm, and its place is only rough.", "The lowest plasmon is taken as the first energy at which ε₁ rises through zero with an ε₂ under 2, or under 5 if that zero is sharp. The strongest peak of energy loss can lie far higher. Over 8 eV ε₁ often grazes zero, so the plasmon can be many eV wide, and another zero could have counted. Its energy hasn't been tested against measurement."], "structure": {"cell": {"a": 4.121, "c": 5.612}, "sites": [["Ca", "1a", 0, 0, 0], ["Ir", "2e", 0, 0.5, 0.5], ["Zn", "2h", 0.5, 0.5, 0.2173], ["B", "1b", 0, 0, 0.5]], "relaxed_in": "r²SCAN", "starting_structure": "a calculated one from the Alexandria database"}, "values": {"unscreened_plasma_energy_of_free_electrons_eV": 4.17, "least_unscreened_plasma_energy_over_polarisations_eV": 3.99, "polarisation_of_plasmon_and_onset": "none, as they are those of the mean ε", "lowest_plasmon_eV": 14.55, "interband_onset_eV": null, "reflectance_percent": {"450 nm": 40, "550 nm": 38, "633 nm": 43, "650 nm": 46}, "permittivity_at_633_nm": {"ε1": 1.8, "ε2": 11}, "dip_in_reflectance": {"wavelength_nm": 520, "reflectance_percent": 36}, "interband_ε2": {"0.5 eV": 12, "0.75 eV": 12, "1 eV": 12, "1.25 eV": 15, "1.5 eV": 17, "2 eV": 10, "3 eV": 12, "5 eV": 7.4}, "colour_CIELAB": {"L*": 68, "a*": 5, "b*": -2, "C*": 5}, "sunlight_absorbed_by_an_opaque_piece_percent": 54, "daylight_through_a_10_nm_film_percent": 38, "width_of_hyperbolic_range_eV": 0.0, "absorption_of_a_small_sphere_in_water_um2_per_um3": {"400 to 700 nm": 15, "700 to 1350 nm": 7.1}, "mean_interband_ε2_from_800_to_2500_nm": 14}, "ground_state": {"method": "r²SCAN", "program": "dft", "energy_above_hull_meV_per_atom": 38, "magnetic_order": "none"}, "notes_on_the_results": {"notes": ["The free electrons' plasma energy is 4.17 eV (4.2 across c and 4.0 along c). The mean ε₁ first rises through zero at 0.93 eV, but with an ε₂ of 13 that is too damped to count as a plasmon. The lowest zero that is sharp, or has little loss, is the plasmon at 14.55 eV.", "Up to 8 eV, the mean ε₂ of the transitions between bands has local peaks of 17 at 1.5 eV, 12 at 3.1 eV and 7.8 at 6.4 eV. It is already over 1 at 0.3 eV, the lowest energy that is looked at, so no onset is given. A clear window, in which it stays under 1 just above the plasmon, is looked for only where the plasmon lies under 5 eV.", "At 633 nm, by axis, ε is 3.5 + 13i across c and −1.5 + 8.6i along c.", "Between 0.5 and 5 eV, a small sphere of it in water absorbs with its most prominent peak at 1.98 eV, where its cross-section for each volume is 16 μm² per μm³ and ε is −1.0 + 8.4i for the polarisation that absorbs most. By 5 eV that cross-section has risen further, to 59. The sphere's plasmon needs ε₁ near −3.5 and a small ε₂.", "From 6.96 eV to 8 eV, the highest that is looked at, ε₁ is negative for one polarisation and positive for another, and that is the widest of several such stretches. But to count as hyperbolic it has to be larger in size than ε₂ in both, and no such range is 0.05 eV wide. Within that stretch it comes nearest at 7.75 eV, where ε is −1.1 + 5.8i across c and 0.67 + 3.5i along c."]}, "run_times": {"this_property": ["r²SCAN single point with independent-particle optics (6 atoms, 640 k-points, 320-point k-mesh for the optics, 82 bands, k·p interpolation between the k-points): 63 s on 4 vCPUs (Intel Xeon)."]}}